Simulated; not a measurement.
{"formula": "InP", "space_group": "F-43m", "property": "lattice thermal conductivity", "of": {"temperature_K": 600}, "method": {"name": "the phonons' Boltzmann equation with three-phonon, four-phonon and isotope scattering, and wave-like tunnelling between branches, on forces from r²SCAN+rVV10", "program": "The DFT code, phono3py 4.13 and FourPhonon 1.3, with our own scripts for the force constants", "known_error": "In our test of r²SCAN near 300 K on 44 crystals that are bonded in three dimensions, it lay typically 13% above single crystals' measured values and 50% above polycrystals', and one in ten was off by a factor of 2."}, "notes": ["The conductivity is a mean over directions, for the perfect lattice as it is at 0 K, whether or not that survives to this temperature.", "The force constants were fitted to the forces in 76 randomly displaced supercells, with Born charges found by perturbation theory with r²SCAN.", "The strongest bonds set the cubic forces' share, which says little of a loosely held atom.", "The carriers' medians are weighted by the heat that each mode carries, and that of the free path needn't be the product of the other two. These medians follow whichever modes still carry the heat, so more scattering can raise them.", "Branches are counted from the lowest at each wavevector.", "The phonons' mesh has 9,261 wavevectors, and a listed mode's share of the heat is that of all its equivalent wavevectors together. The modes nearest Γ also stand for the longer waves that the mesh misses, so their shares, and those of the lowest frequencies, depend on the mesh. The four-phonon rates are sampled at random, so the lifetime and share of a mode that is scattered mostly that way can be far off.", "Tunnelling between branches is in the conductivity, and is left out of the shares of the heat and of the medians. Tunnelling isn't calculated again for any figure in grains, with one isotope or without four-phonon scattering.", "The grains' walls are taken to scatter every phonon.", "Wavevectors q are in the reciprocal axes of the conventional cell."], "caution": "The crystal's structure or ground state is in some doubt; see the notes after the results.", "structure": {"cell": {"a": 5.886}, "sites": [["In", "4a", 0, 0, 0], ["P", "4c", 0.25, 0.25, 0.25]], "relaxed_in": "r²SCAN+rVV10", "starting_structure": "a measured one from the Crystallography Open Database"}, "values": {"conductivity_W_per_m_K": 25, "isotopically_pure_conductivity_W_per_m_K": 25, "conductivity_in_100_nm_grains_W_per_m_K": 8.9, "lattice_thermal_diffusivity_mm2_per_s": 16, "isochoric_heat_capacity_MJ_per_m3_K": 1.58, "heat_carriers": {"median_free_path_nm": 250, "median_speed_km_per_s": 2.5, "median_lifetime_ps": 97, "percent_of_heat_capacity_that_carries_half_the_heat": 1.1}, "frequency_below_which_heat_is_carried_cm-1": {"50%": 49, "90%": 93}, "percent_of_heat_by_frequency_cm-1": {"0 to 20": 10, "20 to 40": 19, "40 to 60": 38, "60 to 80": 17, "80 to 100": 7, "100 to 120": 5, "over 120": 4}, "percent_of_heat_by_branch": {"1": 24, "2": 35, "3": 41, "4": 0, "5": 0, "6": 0}, "modes_that_carry_the_most_heat": [{"branch": 3, "at": "q = (1/7, 1/21, 1/21)", "equivalent_wavevectors": 24, "frequency_cm-1": 44, "speed_km_per_s": 4.8, "lifetime_ps": 320, "percent_of_heat": 8.0}, {"branch": 3, "at": "q = (1/21, 1/21, 1/21)", "equivalent_wavevectors": 8, "frequency_cm-1": 25, "speed_km_per_s": 5.3, "lifetime_ps": 220, "percent_of_heat": 3.2}, {"branch": 1, "at": "q = (1/21, 1/21, 1/21)", "equivalent_wavevectors": 8, "frequency_cm-1": 11, "speed_km_per_s": 2.3, "lifetime_ps": 1100, "percent_of_heat": 3.0}, {"branch": 2, "at": "q = (1/21, 1/21, 1/21)", "equivalent_wavevectors": 8, "frequency_cm-1": 11, "speed_km_per_s": 2.3, "lifetime_ps": 1100, "percent_of_heat": 3.0}, {"branch": 3, "at": "q = (2/21, 2/21, 0)", "equivalent_wavevectors": 12, "frequency_cm-1": 38, "speed_km_per_s": 4.8, "lifetime_ps": 190, "percent_of_heat": 2.6}, {"branch": 3, "at": "q = (2/21, 0, 0)", "equivalent_wavevectors": 6, "frequency_cm-1": 25, "speed_km_per_s": 4.6, "lifetime_ps": 320, "percent_of_heat": 2.4}, {"branch": 3, "at": "q = (1/7, 1/7, 1/21)", "equivalent_wavevectors": 24, "frequency_cm-1": 59, "speed_km_per_s": 4.7, "lifetime_ps": 98, "percent_of_heat": 2.1}, {"branch": 3, "at": "q = (2/21, 2/21, 2/21)", "equivalent_wavevectors": 8, "frequency_cm-1": 49, "speed_km_per_s": 5.0, "lifetime_ps": 240, "percent_of_heat": 2.1}], "heat_capacity_weighted_anharmonic_linewidth_percent_of_frequency": 0.86, "cubic_forces_at_classical_thermal_displacements_percent_of_harmonic": 25, "four_phonon_percent_of_heat_carrying_phonons_scattering": 45, "tunnelling_percent_of_conductivity": 1}, "measured": ["The measured thermal conductivity of the lattice is 68 W/(m K), at 300 K (quoted by Adachi, Properties of Semiconductor Alloys, 2009).", "Defects scatter too, so a real sample's value tends to lie below a perfect crystal's."], "ground_state": {"method": "r²SCAN+rVV10", "program": "dft", "energy_above_hull_meV_per_atom": 0, "magnetic_order": "none"}, "notes_on_the_results": {"notes": ["The conductivity would be 138% higher without four-phonon scattering, and 1% lower in the relaxation-time approximation. The rise without four-phonon scattering is more than those collisions' share suggests, partly since it rests on modes with little other scattering, which are sampled coarsely.", "Our own correction for the longest sound waves, which phono3py's mesh samples poorly, gives 9% of the conductivity.", "A separate calculation of its harmonic spectrum, by frozen waves, found no imaginary mode at its own wavevectors.", "The remaining notes are on the crystal's structure and ground state.", "At its size, the gap in r²SCAN+rVV10 is typically 20 to 40% too narrow, by our tests, and can be under half the real one."]}, "run_times": {"this_property": ["Drawing of randomly displaced supercells: 1 s on 4 vCPUs (AMD EPYC).", "r²SCAN+rVV10 single point, 34 runs: from 17 s (22 atoms, 18 k-points) to 64 s (22 atoms, 16 k-points) on 16 vCPUs, summing to 15 min.", "r²SCAN+rVV10 single point, 46 runs: from 26 s (16 atoms, 12 k-points) to 71 s (28 atoms, 2×2×2 k-mesh) on 4 vCPUs, summing to 35 min.", "r²SCAN DFPT permittivity and Born charges with their ground state (2 atoms, 432 k-points, 1,536-point k-mesh for the field's response in a reduced basis): 64 s on 4 vCPUs (Intel Xeon).", "phono3py and FourPhonon, phonon Boltzmann transport with three-phonon scattering and randomly sampled four-phonon processes, after a fit of force constants to given forces (2 atoms, 9,261 three-phonon q-points): 94 s on 16 vCPUs (AMD EPYC).", "Together these used 6.7 vCPU-hours."]}}